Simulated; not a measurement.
{"formula": "CuFeF6", "space_group": "Fm-3m", "property": "magnetic ground state among collinear orders", "method": {"name": "r²SCAN+U (U = 3 eV on Cu and 2.5 eV on Fe)", "program": "dft", "known_error": "On oxides and halides with a U in our tests, it told rightly whether a magnet has a net moment or is an antiferromagnet in 158 of 184, missed measured ordered moments by 0.3 μB on average, and gave an order to 10 of 11 that really have none. Its competing phases and elements may have used one too. Put on one zero, their energies agreed within 0.13 meV per atom in nine of ten, but about one magnetic run in fifty ended in another state."}, "notes": ["The moments are spins alone, and a site's is that within a sphere whose radius is about 0.4 of its atom's shortest bond.", "In our tests on five chlorides and bromides, the gap in r²SCAN with a U was up to 1.5 eV too narrow. We have tested no fluoride, whose gap may be several eV too narrow.", "Where Cu is beyond divalent, the gap and the moments can be false: r²SCAN with a U gave both to LaCuO₃, whose films are paramagnetic metals (Wang et al., arXiv:2504.07369, 2025)."], "caution": "Some of these results are doubtful; see the notes after them.", "structure": {"cell": {"a": 7.571}, "sites": [["Cu", "4a", 0, 0, 0], ["Fe", "4b", 0.5, 0.5, 0.5], ["F", "24e", 0.2486, 0, 0]], "relaxed_in": "r²SCAN+U (U = 3 eV on Cu and 2.5 eV on Fe)", "starting_structure": "a calculated one from the Alexandria database"}, "values": {"magnetic_order": "ferrimagnetic", "kind_of_order_is_decided_in_this_method": true, "net_moment_μB_per_formula_unit": 3.0, "magnetisation_T": 0.32, "site_moments_μB": {"Cu": -1.2, "Fe": 3.97}, "list_of_orders": [{"order": "the ground state's order (spins opposed in all of the Cu–Fe pairs at 3.81 Å)", "energy_meV_per_magnetic_atom": -332}, {"order": "spins opposed in 2/3 of the Cu–Fe pairs at 3.81 Å", "energy_meV_per_magnetic_atom": -238}, {"order": "spins opposed in half of the Cu–Fe pairs at 3.81 Å", "energy_meV_per_magnetic_atom": -194}, {"order": "spins opposed in 1/3 of the Cu–Fe pairs at 3.81 Å", "energy_meV_per_magnetic_atom": -128}, {"order": "parallel spins", "energy_meV_per_magnetic_atom": 0}]}, "ground_state": {"method": "r²SCAN+U", "program": "dft", "energy_above_hull_meV_per_atom": 21}, "notes_on_the_results": {"notes": ["By their coarse meshes of k-points, the list's energies can be several meV off.", "The crystal lies 21 meV per atom above another structure of this formula, one from our own calculations in space group R-3.", "Spins are opposed in all of the Cu–Fe pairs at 3.79 Å and in none of the Cu–Cu pairs at 5.35 Å. The pairs that F bridges at over 140° are Cu–F–Fe at 3.79 Å (180°), all opposed.", "This is the lowest state found from six collinear starts. The list's distances and energies, per Cu or Fe atom, are from rougher runs with fewer k-points, on the structure relaxed from parallel spins. With the two compared states relaxed and with the full k-points, this state lies 353 meV per Cu or Fe atom below parallel spins. The list leaves out the state without moments, which lies at +2536."]}}